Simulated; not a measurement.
{"formula": "C6H6BrN5", "space_group": "P2_1", "property": "spin–orbit splittings at the band edges", "method": {"name": "r²SCAN with spin–orbit coupling", "program": "dft", "known_error": "In our tests on 11 semiconductors with no atom heavier than tellurium, r²SCAN's split-off energies were typically 5% under the measured ones (in Carrier and Wei, arXiv:cond-mat/0403409), while its gaps are usually too narrow, and its spin splittings have had only one test against measurement (Sakano et al., arXiv:1205.3005)."}, "notes": ["The bands, and so the gap, were made self-consistent with spin–orbit coupling, with no atom moved.", "Coordinates of k are in the reciprocal axes of the conventional cell.", "The remaining notes are on the crystal's structure and ground state.", "In a crystal of molecules, the gap in r²SCAN+rVV10 was typically 35 to 45% narrower than by G₀W₀ in our tests."], "structure": {"cell": {"a": 4.734, "b": 7.715, "c": 10.923, "beta": 90.15}, "sites": [["C", "2a", 0.0052, 0, 0.1911], ["C", "2a", 0.0761, 0.1618, 0.1476], ["C", "2a", 0.0927, 0.7643, 0.3422], ["C", "2a", 0.1494, 0.9353, 0.2931], ["C", "2a", 0.3581, 0.0361, 0.3493], ["C", "2a", 0.4181, 0.1973, 0.3026], ["H", "2a", 0.0245, 0.7193, 0.9317], ["H", "2a", 0.1572, 0.4266, 0.8563], ["H", "2a", 0.2579, 0.1609, 0.7656], ["H", "2a", 0.3314, 0.3751, 0.1668], ["H", "2a", 0.4718, 0.9889, 0.4285], ["H", "2a", 0.4247, 0.7834, 0.6584], ["N", "2a", 0.0862, 0.0082, 0.6314], ["N", "2a", 0.1097, 0.1546, 0.6947], ["N", "2a", 0.1255, 0.5291, 0.4434], ["N", "2a", 0.2406, 0.6866, 0.4299], ["N", "2a", 0.2774, 0.2544, 0.2038], ["Br", "2a", 0.4523, 0.6202, 0.0858]], "relaxed_in": "r²SCAN+rVV10", "starting_structure": "a measured one from the Crystallography Open Database"}, "values": {"r²SCAN_gap_without_the_coupling_eV": 2.46, "r²SCAN_gap_with_the_coupling_eV": 2.39, "valence_top_at": "near k = (0, 0.08, 0)", "conduction_bottom_at": "zone-boundary point k = (0.5, 0, −0.5)", "valence_spin_splitting_meV": 15, "valence_spin_splitting_coefficient_α_eV_Å": 0.12, "conduction_spin_splitting_meV": 0, "conduction_spin_splitting_coefficient_α_eV_Å": "under 0.05"}, "ground_state": {"method": "r²SCAN+rVV10", "program": "dft", "energy_above_hull_meV_per_atom": 274, "magnetic_order": "none"}, "notes_on_the_results": {"notes": ["Without the coupling, neither edge is a threefold level that lies clear of the other bands, so no split-off energy is given.", "Spins at the valence edge: the band's two branches lie 15 meV apart. The edge lies 0.068 Å⁻¹ from Γ, where time reversal makes them meet, and 1.6 meV higher than the band there. Near Γ they part by 2αk, with a linear coefficient α of 0.12 eV Å along [0 1 0], 0.07 roughly along [1 0 0], and next to nothing at right angles to both. The spins mix Rashba's pattern with a radial one. Their component along any one axis makes up at most 57% of their squared length, with each direction of k weighted by its splitting squared. Rashba's pattern makes up 19% of the spins' squared length, with the same weights.", "Spins at the conduction edge: the band's two branches lie within 1 meV of each other. Near the zone-boundary point k = (0.5, 0, −0.5) they have no splitting that is linear in k, or one with a coefficient under 0.05 eV Å. The fit gives about 0.005, which is too small to be resolved here."]}, "run_times": {"this_property": ["r²SCAN single point (36 atoms, 30 k-points): 13 s on 4 vCPUs (AMD EPYC).", "r²SCAN single point (36 atoms, 96 k-points): 9 s on 16 vCPUs (AMD EPYC).", "r²SCAN single point with band energies, 2 runs (36 atoms, 30 k-points): 10 s (bands at 19 k-points) and 16 s (bands at 81 k-points) on 16 vCPUs (AMD EPYC).", "r²SCAN+SOC single point with band energies (36 atoms, 30 k-points, with a search for the band edges over many further k-points): 65 s on 16 vCPUs (AMD EPYC).", "Together these used 28 vCPU-minutes."]}}